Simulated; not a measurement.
{"formula": "LiCdP", "space_group": "F-43m", "property": "the gap and the moments in a hybrid functional", "method": {"name": "a hybrid functional, starting from the crystal as relaxed in r²SCAN", "program": "dft", "settings": {"hybrid": "r2SCANh"}, "run_in": "r²SCANh", "as_run": ["The DFT code calculated the crystal as relaxed in r²SCAN, with no atom moved, in r²SCANh, which has 10% exact exchange at every range, with the rest of exchange and correlation from r²SCAN."], "in_general": "Bands and any moments are made self-consistent in the hybrid from the ground state's magnetic order, with atoms held and without spin–orbit coupling. The less a crystal screens, the more exact exchange it needs. In our tests against 125 nonmagnetic solids' measured gaps, HSE06 was mostly nearer where PBE0 gave under 5 eV, which averaged 0.5 too wide. PBE0 was nearer above. Beyond 6.5 eV both fell short. The DFT code gives the levels and the moments, and our own scripts find the band edges among them."}, "notes": ["The DFT code calculated the crystal as relaxed in r²SCAN, with no atom moved, in r²SCANh, which has 10% exact exchange at every range, with the rest of exchange and correlation from r²SCAN."], "structure": {"cell": {"a": 6.092}, "sites": [["Li", "4a", 0, 0, 0], ["Cd", "4b", 0.5, 0.5, 0.5], ["P", "4c", 0.25, 0.25, 0.25]], "relaxed_in": "r²SCAN", "starting_structure": "a calculated one from the Open Quantum Materials Database"}, "values": {"band_gap_by_r²SCANh_in_eV": 1.56}, "notes_on_the_results": {"notes": ["Band gap (r²SCANh): 1.56 eV, direct, at Γ. r²SCAN's own gap is 1.11 eV, and direct."]}, "run_times": {"this_calculation": ["r²SCANh single point with band energies (3 atoms, 7×7×7 k-mesh, bands at 2 k-points): 9 s on 16 vCPUs (AMD EPYC)."]}}